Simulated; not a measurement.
{"formula": "NiO2", "space_group": "P-3m1", "property": "effective masses", "method": {"name": "r²SCAN+U+rVV10 without spin–orbit coupling or phonons, as the bare bands' conductivity masses, averaged over each edge's carriers at 300 K", "program": "The DFT code and BoltzTraP2 26.3.1", "known_error": "We have no test on the edges of a gap that may lie between d levels, whose masses depend strongly on the functional and the U."}, "notes": ["A carrier's mass is the harmonic mean over directions.", "The distance to the next band is the least at one k-point, among the states within 0.1 eV of the edge.", "Coordinates of k are in the reciprocal axes of the conventional cell.", "The remaining notes are on the crystal's structure and ground state.", "In a compound of low-spin Fe, Co or Ni without moments, the gap in r²SCAN+U+rVV10 can be too wide as well as too narrow."], "caution": "Some of these results are doubtful; see the notes after them.", "values": {"electron_mass_mₑ": 0.89, "electron_masses_by_direction_mₑ": {"in the ab plane": 0.78, "along c": 1.2}, "electron_density_of_states_mass_mₑ": 2.9, "effective_density_of_conduction_states_at_300_K_per_cm3": 1.3e+20, "conduction_bottom_at": "near k = (0, 0.29, 0.32)", "distance_to_the_next_conduction_band_eV": 1.0, "hole_mass_mₑ": 2.7, "hole_masses_by_direction_mₑ": {"in the ab plane": 2.7, "along c": 2.7}, "hole_density_of_states_mass_mₑ": 12, "effective_density_of_valence_states_at_300_K_per_cm3": 1e+21, "valence_top_at": "near k = (0, 0.18, 0.11)", "distance_to_the_next_valence_band_eV": 0.59}, "structure": {"cell": {"a": 2.77, "c": 4.35}, "sites": [["Ni", "1a", 0, 0, 0], ["O", "2d", "1/3", "2/3", 0.2171]], "relaxed_in": "r²SCAN+U+rVV10 (U = 2.4 eV on Ni)", "starting_structure": "a guess, made by putting other elements into another crystal's structure, and relaxing or resizing it with learned potentials"}, "ground_state": {"method": "r²SCAN+U+rVV10", "program": "dft", "energy_above_hull_meV_per_atom": 156, "magnetic_order": "none"}, "notes_on_the_results": {"notes": ["The valence band comes within 0.02 eV of its top at a point near k = (0.01, 0.16, 0.1) too.", "HSE06 puts the valence top near k = (0.1, 0.1, 0), so the holes' masses may differ from these.", "The gap of these bands, 1.49 eV, is well under HSE06's with spin–orbit coupling, 2.49, but HSE06 can overstate the gaps of such compounds, so either may be the nearer.", "The remaining notes are on the crystal's structure and ground state.", "The crystal's relaxation began in space group C2/m with 3 atoms in the primitive cell, and ended within 0.03 Å of the higher symmetry of space group P-3m1."]}, "run_times": {"this_property": ["r²SCAN+U+rVV10 single point with band energies, 5 runs (3 atoms, 1,280 k-points): from 7 s (bands at 294 k-points) to 10 s (bands at 320 k-points) on 4 vCPUs (AMD EPYC), summing to 41 s.", "BoltzTraP2, band interpolation and Boltzmann transport (3 atoms, 3 bands, 742 irreducible k-points): 8 s on 4 vCPUs (AMD EPYC).", "Together these used 3.3 vCPU-minutes."]}}